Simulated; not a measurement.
{"formula": "RbLiCo2Br8", "space_group": "P-1", "property": "magnetic ground state among collinear orders", "method": {"name": "r²SCAN+U+rVV10 (U = 2.3 eV on Co)", "program": "dft", "known_error": "On oxides and halides with a U in our tests, it told rightly whether a magnet has a net moment or is an antiferromagnet in 158 of 184, missed measured ordered moments by 0.3 μB on average, and gave an order to 10 of 11 that really have none. Its competing phases and elements may have used any of our builds. Put on one zero, their energies agreed within 0.13 meV per atom in nine of ten, but about one magnetic run in fifty ended in another state."}, "notes": ["The moments are spins alone, and a site's is that within a sphere whose radius is about 0.4 of its atom's shortest bond.", "A label such as Br3 counts that element's sites, in the structure's order.", "In our tests on five chlorides and bromides, the gap in r²SCAN with a U was up to 1.5 eV too narrow.", "With a U, an order of the d orbitals can distort a crystal far more than it really does."], "caution": "Some of these results are doubtful; see the notes after them.", "values": {"magnetic_order": "antiferromagnetic", "kind_of_order_is_decided_in_this_method": true, "net_moment_μB_per_formula_unit": 0.0, "site_moments_μB": {"Co": [2.78, -2.78], "Br3": [0.17, -0.17], "Br4": [0.15, -0.15], "Br2": [0.14, -0.14], "Br1": [0.15, -0.15]}, "list_of_orders": [{"order": "the ground state's order (spins opposed in none of the Co–Co pairs at 5.89 Å, all at 5.94 Å, none at 5.99 Å and half at 6.05 Å)", "energy_meV_per_magnetic_atom": -11.8}, {"order": "spins opposed in all of the Co–Co pairs at 5.89 Å, none at 5.94 Å, none at 5.99 Å and all at 6.05 Å", "energy_meV_per_magnetic_atom": -11.7}, {"order": "spins opposed in all of the Co–Co pairs at 5.89 Å, none at 5.94 Å, all at 5.99 Å and half at 6.05 Å", "energy_meV_per_magnetic_atom": -10.3}, {"order": "spins opposed in none of the Co–Co pairs at 5.89 Å, all at 5.94 Å, all at 5.99 Å and none at 6.05 Å", "energy_meV_per_magnetic_atom": -10.3}, {"order": "parallel spins", "energy_meV_per_magnetic_atom": 0}]}, "structure": {"cell": {"a": 6.472, "b": 6.614, "c": 9.934, "alpha": 91.54, "beta": 106.73, "gamma": 118.9}, "sites": [["Rb", "1a", 0, 0, 0], ["Li", "1g", 0, 0.5, 0.5], ["Co", "2i", 0.4947, 0.2486, 0.746], ["Br", "2i", 0.1036, 0.2188, 0.6712], ["Br", "2i", 0.223, 0.4305, 0.3257], ["Br", "2i", 0.3369, 0.6758, 0.0053], ["Br", "2i", 0.4439, 0.8863, 0.6699]], "relaxed_in": "r²SCAN+U+rVV10 (U = 2.3 eV on Co)", "starting_structure": "a calculated one from the Alexandria database"}, "ground_state": {"method": "r²SCAN+U+rVV10", "program": "dft", "energy_above_hull_meV_per_atom": 137}, "notes_on_the_results": {"notes": ["By their coarse meshes of k-points, the list's energies can be several meV off.", "The crystal's relaxation began in space group R-3 with 12 atoms in the primitive cell, and didn't keep that symmetry.", "Spins are parallel out to 5.93 Å, and opposed in all of the Co–Co pairs at 5.98 Å and in none at 6.04 Å. The spins form alternating (0 1 −1) layers, 5.3 Å apart.", "This is the lowest state found from 17 collinear starts. The list's distances and energies, per Co, are from rougher runs with fewer k-points, on the structure relaxed from parallel spins. With the two compared states relaxed and with the full k-points, this state lies 13.1 meV per Co below parallel spins. The list leaves out further states, from −10.2 up.", "The electrons with a U may settle in several states, and this is the lowest that a search found in this cell. The orbitals with a U have less symmetry than the starting structure, and the atoms were free to follow. A run that starts from free atoms' orbitals, with high parallel spins, ends instead in a metal. That lies 28 meV per atom above the lowest state that a search of the orbitals finds, with both on a starting guess that a learned potential had relaxed and DFT hadn't."]}}